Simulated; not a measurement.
{"formula": "CaCuP2O7", "space_group": "P2_1/c", "property": "relaxed structure and ground state", "method": {"name": "LDA", "program": "dft", "in_general": "The crystal is relaxed with density functional theory in a plane-wave PAW code, using LDA, the local density approximation, with spin. DFT starts from a learned potential's guess (PET-MAD or PET-OMat) where that lies near the starting structure, and from the starting structure too where the guess goes far. A few collinear magnetic orders are tried wherever a moment survives, and the relaxation keeps the starting symmetry unless such an order lowers it. All this is at 0 K, for perfectly ordered crystals, without zero-point energy, spin–orbit coupling, a Hubbard U or long-range dispersion forces.", "caveats": ["Its PAW files were made for PBE, and in tests two programs' LDA formation energies typically differed by 0.01 eV per atom, and by 0.02 in oxides."]}, "values": {"volume_Å3_per_atom": 11.2, "density_g_per_cm3": 3.74, "formation_energy_eV_per_atom": -2.504, "band_gap_eV": 0.78, "least_direct_gap_eV": 0.78, "magnetic_order": "antiferromagnetic", "net_spin_moment_μB_per_formula_unit": 0.0, "largest_atomic_spin_moment_μB": 0.61}, "structure": {"cell": {"a": 5.155, "b": 7.905, "c": 13.01, "beta": 111.67}, "sites": [["Ca", "4e", 0.0113, 0.1791, 0.2228], ["Cu", "4e", 0.3134, 0.6389, 0.6119], ["P", "4e", 0.3269, 0.1997, 0.013], ["P", "4e", 0.4083, 0.0262, 0.6626], ["O", "4e", 0.1135, 0.18, 0.8984], ["O", "4e", 0.1705, 0.0414, 0.7031], ["O", "4e", 0.252, 0.1035, 0.101], ["O", "4e", 0.3091, 0.1036, 0.5414], ["O", "4e", 0.3307, 0.625, 0.7672], ["O", "4e", 0.3681, 0.6628, 0.4717], ["O", "4e", 0.5031, 0.6532, 0.155]], "relaxed_in": "LDA", "starting_structure": "a measured one from the Crystallography Open Database", "before_relaxation": {"space_group": "P2_1/c", "cell": {"a": 5.21, "b": 8.057, "c": 13.285, "beta": 111.73}, "sites": [["Ca", "4e", 0.0114, 0.1772, 0.2236], ["Cu", "4e", 0.3122, 0.6406, 0.6102], ["P", "4e", 0.3276, 0.202, 0.016], ["P", "4e", 0.4125, 0.028, 0.6648], ["O", "4e", 0.1157, 0.1867, 0.9033], ["O", "4e", 0.1818, 0.045, 0.7071], ["O", "4e", 0.2519, 0.1021, 0.0995], ["O", "4e", 0.3106, 0.1067, 0.5465], ["O", "4e", 0.3269, 0.6207, 0.7653], ["O", "4e", 0.3735, 0.6662, 0.4715], ["O", "4e", 0.4934, 0.6492, 0.1542]]}}, "measured": ["Measured at an unlisted temperature: a = 5.210 Å, b = 8.057 Å, c = 13.285 Å and β = 111.73° (Riou and Goreaud, Acta Crystallographica C, 1990; COD 1001428). The relaxed volume is 4.9% smaller. In the measured cell, the relaxed fractional coordinates put every atom within 0.09 Å of its measured place."], "notes_on_the_results": {"notes": ["Relaxed CaCuP₂O₇: space group P2_1/c, 44 atoms in the primitive cell, 11.20 Å³ per atom, 3.74 g/cm³", "Neighbours: Ca has 8 O at 2.35 to 2.85 Å [1 more O at 3.19 Å]. Cu has 5 O at 1.89 to 2.18 Å [distorted CuO₅ square pyramid]. P1 and P2 have 4 O at 1.50 to 1.61 Å. O1 and O6 have 1 P at 1.50 to 1.54 Å, 1 Cu at 1.96 to 2.18 Å and 1 Ca at 2.42 to 2.57 Å. O2 has 1 P at 1.51 Å and 2 Ca at 2.35 and 2.40 Å. O3 and O7 have 1 P at 1.52 to 1.54 Å, 1 Cu at 1.89 to 1.94 Å (P–O–Cu 118 to 134°) and 1 Ca at 2.42 to 2.43 Å. O4 has 2 P at 1.59 and 1.61 Å (125° apart). O5 has 1 P at 1.53 Å, 1 Cu at 1.99 Å (P–O–Cu 109°) and 2 Ca at 2.39 and 2.85 Å. The shortest Ca–Cu distance is 3.49 Å.", "Formation energy: −2.504 eV per atom, from fcc Ca (space group Fm-3m), fcc Cu (space group Fm-3m), black P (space group Cmce; measured enthalpies usually start from red P or else from white P, which lies higher) and O₂ molecules.", "Magnetism: antiferromagnetic, with no net moment. Spins are parallel out to 5.15 Å, and opposed in all of the Cu–Cu pairs at 5.21 Å and in none at 6.68 Å. The spins form (001) layers 2.7 to 3.3 Å apart, two up and two down. The moments within atomic spheres, whose radii are about 0.4 of each atom's shortest bond and so grow with it, are Cu ±0.61, O3 ±0.06, O5 ±0.05, O6 ±0.07, O7 ±0.06 μB.", "This is the lowest state found from 14 collinear starts. On the structure relaxed from parallel spins, rougher runs with fewer k-points give the states these energies in meV per Cu, by the share of Cu–Cu pairs that are opposed: this order (none at 4.10 Å, none at 4.60 Å and all at 5.21 Å), −3.0; all at 4.10 Å, none at 4.60 Å and all at 5.21 Å, −2.7; none at 4.10 Å, none at 4.60 Å and half at 5.21 Å, −1.4; all at 4.10 Å, all at 4.60 Å and all at 5.21 Å, −1.3; parallel, 0. With the full k-points, and relaxed only where that promised a gain, this state lies 3.0 meV per Cu below parallel spins. Relaxing this order promised next to no gain, so its structure is the one to which the parallel start relaxed. The list leaves out further states, from −1.2 up.", "Band gap (LDA): 0.78 eV, direct, at the zone-boundary point k = (0.5, 0.5, −0.5). Here k is in the reciprocal axes of the conventional cell."]}, "run_times": {"this_calculation": ["The learned potential PET-MAD, first guess at the structure, which DFT may not use (44 atoms): 16 s on 4 vCPUs (Intel Xeon).", "LDA single point, 20 runs (spin-polarised): from 9 s (44 atoms, 30 k-points, light settings) to 2.5 min (44 atoms, 105 k-points) on 16 vCPUs, summing to 9.5 min.", "LDA single point (44 atoms, 30 k-points, light settings): 27 s on 4 vCPUs (Intel Xeon).", "LDA relaxation (44 atoms, 36 k-points, spin-polarised, 8 steps): 26 s on 16 vCPUs (AMD EPYC).", "LDA single point with band energies, 2 runs (44 atoms, 105 k-points, spin-polarised): 45 s (bands at 38 k-points) and 3.5 min (bands at 173 k-points) on 16 vCPUs.", "Together these used 3.8 vCPU-hours."]}}